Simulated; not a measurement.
{"formula": "K3Y(BO3)2", "space_group": "Pnnm", "property": "lattice thermal conductivity", "of": {"temperature_K": 300}, "method": {"name": "the phonons' Boltzmann equation with three-phonon, four-phonon and isotope scattering, and wave-like tunnelling between branches, on forces from r²SCAN", "program": "The DFT code, and phono3py 4.13, with our own scripts for the force constants, the four-phonon rates and the isotopes' scattering", "known_error": "In our test of r²SCAN near 300 K on 7 crystals with such strongly damped phonons, it was typically a factor of 1.4 from the measured value, and mostly too low. Our first tests had four-phonon rates from the quartic constants alone. With this record's method, on r²SCAN's or r²SCAN+rVV10's forces from the DFT code, 68 crystals' conductivities near 300 K lay a median of 12% above their measured values, and missed them by a factor of 1.3 on average. Most of those have no molecular ion."}, "notes": ["The crystal is taken as perfectly ordered, and any mixing of its elements on one kind of site, as in a solid solution, would usually lower the conductivity, and greatly if their masses differ widely.", "The conductivity is a mean over directions, for the perfect lattice as it is at 0 K, whether or not that survives to this temperature.", "The force constants were fitted to the forces in 58 randomly displaced supercells, with Born charges found by perturbation theory with r²SCAN.", "The strongest bonds set the cubic forces' share, which says little of a loosely held atom.", "The carriers' medians are weighted by the heat that each mode carries, and that of the free path needn't be the product of the other two. These medians follow whichever modes still carry the heat, so more scattering can raise them.", "Branches are counted from the lowest at each wavevector.", "The phonons' mesh has 245 wavevectors, and a listed mode's share of the heat is that of all its equivalent wavevectors together. The modes nearest Γ also stand for the longer waves that the mesh misses, so their shares, and those of the lowest frequencies, depend on the mesh. The four-phonon rates are sampled at random, so the lifetime and share of a mode that is scattered mostly that way can be far off.", "Tunnelling between branches is in the conductivity, and is left out of the shares of the heat and of the medians.", "An element's sites are numbered in the order in which the structure lists them.", "Wavevectors q are in the reciprocal axes of the conventional cell.", "The remaining notes are on the crystal's structure and ground state.", "The gap in r²SCAN is typically 20 to 30% too narrow, by our tests."], "caution": "Some of these results are doubtful; see the notes after them.", "structure": {"cell": {"a": 6.8, "b": 9.366, "c": 5.533}, "sites": [["K", "2a", 0, 0, 0], ["K", "4g", 0.2286, 0.3322, 0], ["Y", "2d", 0, 0.5, 0.5], ["B", "4g", 0.2366, 0.666, 0], ["O", "4g", 0.3071, 0.8046, 0], ["O", "8h", 0.2002, 0.5968, 0.2164]], "relaxed_in": "r²SCAN", "starting_structure": "a calculated one from the Materials Project"}, "values": {"conductivity_W_per_m_K": 1.2, "conductivity_by_axis_W_per_m_K": {"a": 0.97, "b": 1.3, "c": 1.3}, "isotopically_pure_conductivity_W_per_m_K": 1.2, "conductivity_in_100_nm_grains_W_per_m_K": 1.2, "conductivity_by_axis_within_one_100_nm_grain_W_per_m_K": {"a": 0.95, "b": 1.2, "c": 1.3}, "frequency_below_which_heat_is_carried_in_100_nm_grains_cm-1": {"50%": 89, "90%": 247}, "percent_of_heat_by_the_lowest_three_branches_in_100_nm_grains": 28, "lattice_thermal_diffusivity_mm2_per_s": 0.59, "isochoric_heat_capacity_MJ_per_m3_K": 2.04, "heat_carriers": {"median_free_path_nm": 2.1, "median_speed_km_per_s": 2.2, "median_lifetime_ps": 0.94, "percent_of_heat_capacity_that_carries_half_the_heat": 3.6}, "frequency_below_which_heat_is_carried_cm-1": {"50%": 84, "90%": 243}, "percent_of_heat_by_frequency_cm-1": {"0 to 50": 29, "50 to 100": 29, "100 to 150": 15, "150 to 200": 9, "200 to 250": 8, "250 to 300": 4, "300 to 350": 2, "over 350": 3}, "percent_of_heat_by_branch": {"1": 12, "2": 13, "3": 6, "4": 7, "5": 5, "6": 3, "7 to 72": 54}, "modes_that_carry_the_most_heat": [{"branch": 2, "at": "q = (0, 1/5, 0)", "equivalent_wavevectors": 2, "frequency_cm-1": 32, "speed_km_per_s": 4.3, "lifetime_ps": 13, "percent_of_heat": 5.0}, {"branch": 2, "at": "q = (1/7, 1/5, 0)", "equivalent_wavevectors": 4, "frequency_cm-1": 32, "speed_km_per_s": 4.2, "lifetime_ps": 5.7, "percent_of_heat": 3.7}, {"branch": 1, "at": "q = (1/7, 1/5, 1/7)", "equivalent_wavevectors": 8, "frequency_cm-1": 32, "speed_km_per_s": 3.2, "lifetime_ps": 2.4, "percent_of_heat": 1.8}, {"branch": 3, "at": "q = (1/7, 1/5, 1/7)", "equivalent_wavevectors": 8, "frequency_cm-1": 48, "speed_km_per_s": 3.3, "lifetime_ps": 2.0, "percent_of_heat": 1.6}, {"branch": 8, "at": "q = (0, 1/5, 1/7)", "equivalent_wavevectors": 4, "frequency_cm-1": 84, "speed_km_per_s": 6.1, "lifetime_ps": 1.0, "percent_of_heat": 1.6}, {"branch": 4, "at": "q = (1/7, 2/5, 0)", "equivalent_wavevectors": 4, "frequency_cm-1": 60, "speed_km_per_s": 3.5, "lifetime_ps": 3.8, "percent_of_heat": 1.5}, {"branch": 1, "at": "q = (1/7, 0, 1/7)", "equivalent_wavevectors": 4, "frequency_cm-1": 32, "speed_km_per_s": 3.6, "lifetime_ps": 2.7, "percent_of_heat": 1.4}, {"branch": 1, "at": "q = (1/7, 1/5, 0)", "equivalent_wavevectors": 4, "frequency_cm-1": 27, "speed_km_per_s": 2.8, "lifetime_ps": 4.1, "percent_of_heat": 1.2}], "heat_capacity_weighted_anharmonic_linewidth_percent_of_frequency": 5.3, "cubic_forces_at_classical_thermal_displacements_percent_of_harmonic": 15, "four_phonon_percent_of_heat_carrying_phonons_scattering": 23, "tunnelling_percent_of_conductivity": 36}, "ground_state": {"method": "r²SCAN", "program": "dft", "energy_above_hull_meV_per_atom": 0, "magnetic_order": "none"}, "notes_on_the_results": {"notes": ["The isotopes' scattering is by Tamura's formula, with each atom's density of modes from our own sum over 13,888 wavevectors, in place of phono3py's widths.", "The four-phonon rates are our own sum of the golden rule. Beside the quartic constants, their amplitude has the cubic ones in second order, which cancel much of the quartic term where stiff bonds swing.", "Resonances, which the three-phonon rates already count, are subtracted from the four-phonon ones, and a rate that then falls below zero is set to zero.", "The mean conductivity may not be converged, since in the relaxation-time approximation it changes by 13% between a coarser mesh of phonons and this one.", "The value along b is rough, since in the relaxation-time approximation it changes by 32% between a coarser mesh of phonons and this one.", "The conductivity would be 24% higher without four-phonon scattering, and 1% lower in the relaxation-time approximation.", "Our own correction for the longest sound waves, which phono3py's mesh samples poorly, gives 6% of the conductivity.", "The grains' walls are taken to scatter every phonon. The conductivity in grains includes 0.43 W/(m K) of tunnelling, which was calculated again with the walls' scattering added to the modes' widths. The values by axis within one grain include tunnelling.", "Tunnelling isn't calculated again for the mean values without four-phonon scattering and with one isotope of each element, but is held at 0.43 W/(m K).", "By the fitted force constants, the lowest optical mode at Γ is 32 cm⁻¹, moving the atoms mostly along a, with 83% of its kinetic energy on K (67% on K2 and 15% on K1); and the lowest mode of the waves that double the cell, at q = (0, 1/2, 0), is 25 cm⁻¹, moving the atoms mostly along a, with 41% of its kinetic energy on K (30% on K2 and 11% on K1), 33% on O (19% on O2 and 14% on O1) and 24% on Y. Under 40 cm⁻¹ the fit can be off by tens of cm⁻¹, and can hide a weak instability. A mode can be low because its atoms are heavy, so these shares needn't show which atom is held most loosely.", "At 300 K its phonons are strongly damped. Heat then also shifts their frequencies, which is left out, and can change the value by a third or more.", "A separate calculation of its harmonic spectrum, by frozen waves, found no imaginary mode at its own wavevectors."]}, "run_times": {"this_property": ["Drawing of randomly displaced supercells: 3 s on 4 vCPUs (AMD EPYC).", "r²SCAN single point, 62 runs: from 7 s (72 atoms, 4 k-points) to 28 s (120 atoms, 6 k-points) on 16 vCPUs (AMD EPYC), summing to 13 min.", "r²SCAN DFPT permittivity and Born charges with their ground state (24 atoms, 36 k-points, further k-points of its own for the field's response): 21 s on 16 vCPUs (AMD EPYC).", "phono3py and our own script, phonon Boltzmann transport with three-phonon scattering and randomly sampled four-phonon processes, after a fit of force constants to given forces (24 atoms, 245 three-phonon q-points): 15 min on 16 vCPUs (AMD EPYC).", "Together these used 7.7 vCPU-hours."]}}